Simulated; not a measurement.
{"formula": "CsPbI3", "space_group": "Pnma", "property": "electric field gradients and quadrupole couplings", "method": {"name": "r²SCAN+rVV10", "program": "dft", "known_error": "In our tests on 74 crystals, 83 quadrupole couplings of various elements lay typically 10% from the measured ones, and within 25% four times in five, though small ones can be far off."}, "notes": ["The gradients are for atoms at rest. Vzz is the tensor's principal value of largest size. A coupling is the size of eQVzz/h, for the isotope's tabulated quadrupole moment Q (Stone, IAEA, INDC(NDS)-0833, 2021). A site's number counts its element's sites in the structure's order.", "Spin–orbit coupling is left out, which can move the gradients at and beside Pb and I. In our tests it moved some heavy elements' by next to nothing, and Bi's in Bi₂Se₃ by over half.", "We haven't compared a gradient at Pb with measurement, so the known error doesn't cover it.", "The remaining notes are on the crystal's structure and ground state.", "Without spin–orbit coupling, the gap in r²SCAN+rVV10 of a halide of Tl or Pb is typically about 10% too narrow.", "With spin–orbit coupling a gap in r²SCAN+rVV10 is usually too narrow, so it needn't be nearer the real one than the gap without."], "caution": "Some of these results are doubtful; see the notes after them.", "values": {"sites": {"Cs": {"Vzz_1e21_V_per_m2": 2.71, "asymmetry": 0.99, "isotope": "133Cs", "quadrupole_coupling_size_MHz": 0.225, "highest_NQR_line_MHz": 0.043}, "Pb": {"Vzz_1e21_V_per_m2": -8.97, "asymmetry": 0.53}, "I1": {"Vzz_1e21_V_per_m2": 23.1, "asymmetry": 0.38, "Vzz_axis": "towards a neighbouring Pb", "isotope": "127I", "quadrupole_coupling_size_MHz": 384, "highest_NQR_line_MHz": 112}, "I2": {"Vzz_1e21_V_per_m2": -19.6, "asymmetry": 0.41, "Vzz_axis": "at 85° to its shortest bond (to Pb)", "isotope": "127I", "quadrupole_coupling_size_MHz": 326, "highest_NQR_line_MHz": 94.7}, "I3": {"Vzz_1e21_V_per_m2": -4.34, "asymmetry": 0.82, "Vzz_axis": "at 81° to its shortest bond (to Pb)", "isotope": "127I", "quadrupole_coupling_size_MHz": 72.2, "highest_NQR_line_MHz": 19.7}}}, "structure": {"cell": {"a": 10.448, "b": 4.789, "c": 17.746}, "sites": [["Cs", "4c", 0.0836, 0.25, 0.1715], ["Pb", "4c", 0.3396, 0.25, 0.9391], ["I", "4c", 0.1999, 0.25, 0.7862], ["I", "4c", 0.3385, 0.25, 0.5022], ["I", "4c", 0.4669, 0.25, 0.1142]], "relaxed_in": "r²SCAN+rVV10", "starting_structure": "a measured one from the Crystallography Open Database"}, "ground_state": {"method": "r²SCAN+rVV10", "program": "dft", "energy_above_hull_meV_per_atom": 0, "magnetic_order": "none"}, "notes_on_the_results": {"notes": ["By Löwdin's projections, I1's p orbital along the axis of Vzz holds 1.66 electrons, and the two across it 1.83 each on average; I2's p orbital along the axis of Vzz holds 1.87 electrons, and the two across it 1.72 each on average; I3's p orbital along the axis of Vzz holds 1.78 electrons, and the two across it 1.75 each on average. These counts move charge from anions to cations, so they compare only between sites with like neighbours, and to about 0.03 electron. In our tests an imbalance of under 0.2 electron followed the gradient poorly.", "Where the asymmetry is near 1, Vzz's sign and axis say little.", "The remaining notes are on the crystal's structure and ground state.", "Another structure of this formula, a measured one (COD 4127359) in space group Pnma too but with its atoms arranged differently, lies 26 meV per atom above the crystal.", "The ground state's band edges weren't searched for again with spin–orbit coupling, so its gap with that may be too wide."]}, "run_times": {"this_property": ["r²SCAN+rVV10 single point with electric field gradients (20 atoms, 48 k-points): 21 s on 16 vCPUs (AMD EPYC).", "r²SCAN+rVV10 single point (20 atoms, 48 k-points): 29 s on 16 vCPUs (AMD EPYC).", "Together these used 13 vCPU-minutes."]}}